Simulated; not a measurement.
{"material": "amorphous Si₇₉Zr₂₁ oxynitride with 50% N", "family": "silicate glasses and oxynitrides", "design": {"base": "Si", "second": "Zr", "second_percent": 21, "third": null, "third_percent": 0, "fourth": null, "fourth_percent": 0, "nitrogen": 50}, "nominal_atomic_percent": {"N": 30.77, "O": 30.77, "Si": 30.38, "Zr": 8.08}, "method": "One cell of this glass, which learned potentials quenched from the melt and DFT then relaxed. One cell's values scatter about the glass's. Springs kept the hot anions from pairing. So fast a quench leaves more disorder than a real glass has, and the composition may really crystallise or unmix. VASP then calculated the cells in r²SCAN+rVV10 at one k-point, without spin. A cell counts as relaxed if no force is over 0.15 eV/Å. A learned potential proposes how the ions follow a strain or a field, and directions in which it slides are pinned. That can leave one cell's modulus a fifth too high. The moduli are Voigt's averages, an upper bound. Neighbours are counted within 1.32 times the cation's usual distance to its three nearest anions, and their means are over the cations. The mean bond length averages each kind of bond's median. The formation energy is from the elements' crystals and molecules, whose runs had their own cutoff and k-meshes, with no correction. The electrons' responses are plain r²SCAN's. The spectrum is of independent electrons on a finer mesh, with the empty bands raised by HSE06's shift. Tauc's line is fitted where α is 30,000 to 200,000 per cm, and no gap is given where it ends well below the cells' lowest transitions. The index is at 633 nm, from ε∞ in a finite field, with that spectrum's dispersion.", "check_against_measurements": {"summary": "Against measurements on dense films and bulk glasses of oxides and oxynitrides, this method's mean error, and its root-mean-square error in a change, were: density 1% low and 5% (45 cases); Young's modulus 18% low and 21% (29 cases); index 1% high and 3% (34 cases); dielectric constant κ 3% low and 37% (76 cases); Tauc gap 13% low and 23% (31 cases, and 1 with no value). Over amorphous materials of all sorts, they were 1% high and 2% for 50 bond lengths, and 1% high and 13% for 53 coordination numbers. No formation energy or thermal conductivity was compared.", "properties": {"density": {"bar": "met", "least_change_taken_as_resolved": "12%"}, "Young's modulus": {"bar": "missed, with an error in a change of 21% (23% among films), against a bar of 11% and 64% for predicting no change", "least_change_taken_as_resolved": "26%"}, "refractive index": {"bar": "missed, with an error in a change of 4.1% among films, against a bar of 3.5% and 19% for predicting no change", "least_change_taken_as_resolved": "7%"}, "dielectric constant κ": {"bar": "missed, with an error in a change of 37% (45% among films), against a bar of 15% and 90% for predicting no change", "least_change_taken_as_resolved": "57%"}, "Tauc gap": {"bar": "missed, with an error in a change of 23%, against a bar of 9% and 39% for predicting no change", "least_change_taken_as_resolved": "26%"}, "mean bond length": {"bar": "missed, with an error in a change of 2.7% among films, against a bar of 2% and 22% for predicting no change", "least_change_taken_as_resolved": "4%"}, "mean coordination number": {"bar": "missed, with an error in a change of 13% (15% among films), against a bar of 10% and 69% for predicting no change", "least_change_taken_as_resolved": "17%"}}}, "atoms_in_the_cell": {"N": 30, "O": 31, "Si": 30, "Zr": 8}, "density_g_per_cm3": 3.313, "youngs_modulus_gpa": 122.901, "mean_coordination": 4.316, "mean_bond_length_angstrom": 1.81, "formation_energy_ev_per_atom": -2.048, "static_dielectric_constant": 9.71, "refractive_index": 1.929, "tauc_gap_ev": 3.403, "bulk_modulus_gpa": 93.727, "shear_modulus_gpa": 47.954, "electronic_dielectric_constant": 3.595, "hse06_gap_between_levels_at_gamma_ev": 3.848, "failures": [], "structure_from_the_learned_potential": {"cubic_cell_side_angstrom": 10.775, "positions_angstrom": {"N": [[10.426, 0.993, 9.922], [8.321, 2.554, 2.807], [6.967, 9.066, 4.975], [3.864, 2.307, 5.692], [0.033, 9.528, 6.473], [2.674, 1.672, 10.136], [2.401, 8.636, 8.017], [9.623, 0.376, 2.659], [0.608, 7.234, 10.435], [8.116, 10.331, 7.295], [2.06, 10.194, 0.052], [5.423, 8.808, 7.472], [0.653, 2.274, 1.079], [5.195, 2.893, 3.056], [9.782, 8.614, 4.108], [10.726, 2.111, 4.578], [1.792, 7.734, 5.357], [2.522, 4.666, 2.723], [4.076, 6.607, 9.367], [1.037, 6.172, 7.851], [7.331, 8.196, 2.743], [1.239, 0.907, 7.622], [1.173, 9.854, 3.806], [0.466, 3.424, 9.059], [2.775, 2.181, 3.161], [7.749, 5.127, 6.844], [8.829, 6.986, 0.767], [2.914, 10.285, 6.227], [1.159, 3.543, 6.498], [9.589, 2.164, 7.215]], "O": [[9.477, 3.845, 0.381], [4.891, 0.519, 0.416], [6.83, 9.202, 0.302], [5.312, 4.544, 7.601], [4.682, 8.506, 3.416], [6.327, 6.787, 0.499], [6.291, 10.561, 2.505], [7.442, 0.951, 0.343], [5.884, 0.354, 6.367], [1.34, 4.789, 0.383], [4.91, 2.606, 9.173], [0.408, 6.386, 2.169], [8.615, 7.758, 6.855], [6.995, 4.233, 4.402], [6.917, 4.4, 1.629], [7.126, 6.76, 8.834], [4.25, 9.226, 10.164], [10.559, 8.939, 1.51], [2.958, 4.231, 8.68], [8.282, 6.485, 4.573], [9.439, 5.988, 8.801], [7.333, 4.05, 9.318], [2.83, 6.994, 1.253], [4.022, 0.151, 8.513], [9.59, 4.345, 5.211], [8.223, 1.207, 5.14], [4.283, 0.212, 4.024], [3.965, 3.679, 0.667], [10.088, 8.529, 8.688], [3.425, 6.138, 6.811], [6.958, 2.445, 7.227]], "Si": [[3.896, 9.558, 7.531], [3.613, 3.026, 9.997], [6.879, 3.466, 2.951], [0.46, 8.736, 5.001], [1.222, 0.942, 10.728], [9.174, 1.518, 3.845], [10.433, 7.38, 1.055], [1.854, 5.784, 1.638], [8.184, 8.044, 4.204], [6.602, 9.676, 6.532], [6.862, 4.044, 7.81], [2.136, 7.149, 6.912], [8.25, 6.442, 7.765], [0.284, 3.637, 10.753], [3.592, 0.097, 10.258], [6.327, 10.714, 0.89], [10.373, 3.132, 5.949], [4.239, 1.814, 4.054], [6.133, 9.212, 3.435], [1.481, 10.03, 7.262], [10.714, 7.003, 8.953], [8.121, 5.042, 5.196], [10.461, 9.72, 2.915], [8.205, 1.259, 6.763], [4.074, 5.476, 8.154], [1.334, 4.412, 7.971], [3.722, 3.501, 2.291], [9.388, 9.152, 7.353], [10.773, 1.808, 8.476], [7.42, 7.833, 1.141]], "Zr": [[1.931, 1.593, 5.735], [4.897, 1.749, 7.336], [1.063, 3.107, 2.946], [5.608, 7.855, 9.529], [2.518, 8.088, 10.39], [7.785, 5.229, 0.083], [9.154, 1.639, 0.984], [3.097, 9.326, 4.293]]}}, "structure_relaxed_by_dft": {"cubic_cell_side_angstrom": 10.765, "positions_angstrom": {"N": [[10.413, 0.979, 9.88], [8.315, 2.537, 2.778], [6.953, 9.066, 4.972], [3.881, 2.308, 5.664], [0.032, 9.521, 6.472], [2.673, 1.66, 10.144], [2.404, 8.628, 8.0], [9.596, 0.363, 2.653], [0.616, 7.161, 10.436], [8.103, 10.335, 7.297], [2.054, 10.166, 0.036], [5.416, 8.803, 7.47], [0.618, 2.223, 1.064], [5.205, 2.878, 3.038], [9.768, 8.61, 4.104], [10.734, 2.141, 4.53], [1.788, 7.727, 5.353], [2.58, 4.709, 2.782], [4.078, 6.581, 9.376], [1.042, 6.167, 7.849], [7.334, 8.206, 2.74], [1.269, 0.931, 7.605], [1.172, 9.831, 3.78], [0.467, 3.432, 9.069], [2.775, 2.197, 3.163], [7.734, 5.129, 6.834], [8.822, 6.969, 0.757], [2.91, 10.289, 6.206], [1.174, 3.545, 6.488], [9.594, 2.177, 7.189]], "O": [[9.436, 3.823, 0.383], [4.87, 0.499, 0.431], [6.813, 9.19, 0.304], [5.295, 4.509, 7.589], [4.682, 8.506, 3.368], [6.323, 6.771, 0.509], [6.311, 10.577, 2.5], [7.417, 0.947, 0.281], [5.854, 0.358, 6.351], [1.258, 4.725, 0.578], [4.923, 2.591, 9.187], [0.412, 6.439, 2.229], [8.621, 7.76, 6.84], [7.001, 4.18, 4.416], [6.901, 4.423, 1.653], [7.112, 6.771, 8.814], [4.236, 9.203, 10.139], [10.529, 8.938, 1.486], [2.95, 4.218, 8.684], [8.253, 6.475, 4.555], [9.424, 5.972, 8.788], [7.316, 4.039, 9.308], [2.805, 7.034, 1.285], [4.013, 0.157, 8.505], [9.586, 4.355, 5.201], [8.228, 1.219, 5.128], [4.268, 0.205, 3.983], [3.938, 3.701, 0.674], [10.077, 8.518, 8.7], [3.424, 6.125, 6.81], [6.963, 2.442, 7.208]], "Si": [[3.893, 9.558, 7.513], [3.62, 3.007, 10.005], [6.882, 3.449, 2.947], [0.457, 8.726, 4.996], [1.211, 0.923, 10.703], [9.18, 1.522, 3.828], [10.422, 7.367, 1.062], [1.86, 5.812, 1.728], [8.171, 8.042, 4.207], [6.586, 9.674, 6.533], [6.859, 4.036, 7.794], [2.138, 7.145, 6.903], [8.24, 6.445, 7.75], [0.254, 3.606, 10.757], [3.585, 0.083, 10.243], [6.317, 10.708, 0.882], [10.381, 3.142, 5.922], [4.251, 1.809, 4.031], [6.133, 9.224, 3.428], [1.481, 10.036, 7.248], [10.699, 6.987, 8.95], [8.109, 5.035, 5.189], [10.443, 9.706, 2.904], [8.21, 1.267, 6.754], [4.072, 5.458, 8.152], [1.328, 4.406, 7.964], [3.745, 3.541, 2.312], [9.384, 9.157, 7.362], [0.011, 1.813, 8.445], [7.418, 7.82, 1.145]], "Zr": [[1.959, 1.615, 5.691], [4.892, 1.759, 7.332], [1.075, 3.13, 2.888], [5.604, 7.842, 9.544], [2.508, 8.062, 10.372], [7.777, 5.203, 0.092], [9.13, 1.596, 0.969], [3.094, 9.302, 4.266]]}}, "run_times": ["melt and quench on the learned potential PET-MAD-S 1.6 (with VASP's single points, to correct its pressure), 6 runs (96 to 104 atoms): 5,525 to 9,764 s each on 4 vCPUs (AMD EPYC).", "r²SCAN+rVV10 relaxation in VASP, 6 runs (96 to 104 atoms): 140 to 504 s each on 16 vCPUs (AMD EPYC, Intel Xeon).", "r²SCAN response to a field in VASP, 4 runs (96 to 104 atoms): 961 to 4,154 s each on 16 vCPUs (AMD EPYC, Intel Xeon).", "r²SCAN+rVV10 force constants in VASP, 4 runs (96 to 104 atoms): 260 to 609 s each on 16 vCPUs (AMD EPYC).", "r²SCAN+rVV10 elastic constants in VASP, 6 runs (96 to 104 atoms): 498 to 1,000 s each on 16 vCPUs (AMD EPYC).", "HSE06 levels in VASP, 4 runs (96 to 104 atoms): 116 to 189 s each on 16 vCPUs (AMD EPYC, Intel Xeon).", "r²SCAN optical spectrum in VASP, 4 runs (96 to 104 atoms): 259 to 756 s each on 16 vCPUs (AMD EPYC, Intel Xeon)."]}